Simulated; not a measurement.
{"formula": "La8Ir3AuTe4", "space_group": "R-3m", "property": "relaxed structure and formation energy", "method": {"name": "r²SCAN+rVV10", "program": "our DFT code"}, "notes": ["A learned potential took the relaxation's first steps, and DFT finished it. No distortion of lower symmetry was looked for, except any that an order of spins or orbitals brings, so the crystal may be unstable against one.", "The values with spin–orbit coupling rest on a further run, with no atom moved. All the others leave it out. In our tests on six compounds, our DFT code and VASP differed by 0.01 eV per atom on average in the coupling's effect on the formation energy.", "The hull is built from a list of measured and predicted phases of these elements, in the same method. Most of those were relaxed by a learned potential and then loosely by DFT, which in a few left the potential's cell as it was.", "In our tests the cohesive energies of 22 transition metals missed by 0.4 eV per atom on average, and a compound carries its elements' errors in proportion.", "The states at the Fermi level are averaged over about 0.1 eV.", "A label such as La1 counts that element's sites, in the structure's order.", "Our list of phases has no other structure of this formula, so none was compared."], "structure": {"cell": {"a": 8.595, "c": 22.885}, "sites": [["La", "6c", 0, 0, 0.2365], ["La", "18h", 0.1597, 0.8403, 0.0958], ["Ir", "9d", 0.5, 0, 0.5], ["Au", "3b", 0, 0, 0.5], ["Te", "3a", 0, 0, 0], ["Te", "9e", 0.5, 0, 0]], "relaxed_in": "r²SCAN+rVV10", "before_relaxation": {"source": "a calculated one from the Alexandria database", "space_group": "R-3m", "cell": {"a": 8.648, "c": 22.994}, "sites": [["La", "6c", 0, 0, 0.2369], ["La", "18h", 0.159, 0.841, 0.0957], ["Ir", "9d", 0.5, 0, 0.5], ["Au", "3b", 0, 0, 0.5], ["Te", "3a", 0, 0, 0], ["Te", "9e", 0.5, 0, 0]]}}, "values": {"formation_energy_eV_per_atom": -1.297, "energy_above_hull_meV_per_atom": 43, "cohesive_energy_eV_per_atom": 5.7, "band_gap_eV": 0.0, "states_at_fermi_level_per_eV_per_atom": 0.75, "unenhanced_sommerfeld_coefficient_mJ_per_K2_per_mol_of_atoms": 1.76, "density_g_per_cm3": 8.15, "volume_Å3_per_atom": 30.5, "magnetic_order": "none", "formation_energy_with_spin_orbit_eV_per_atom": -1.281, "band_gap_with_spin_orbit_eV": 0.0, "states_at_fermi_level_with_spin_orbit_per_eV_per_atom": 0.76, "dimensions_of_bonding": 3, "is_polar": false, "nearest_neighbours_Å": {"La–Ir": 2.92, "La–Au": 3.05, "La–Te": 3.23}, "neighbours": {"La1": "3 Ir at 2.95 Å and 3 Te at 3.33 Å", "La2": "2 Ir at 2.92 Å, 1 Au at 3.05 Å and 3 Te (1 at 3.23 and 2 at 3.35 Å)", "Ir": "6 La (4 at 2.92 and 2 at 2.95 Å) [octahedron, angles 86 to 94°]", "Au": "6 La at 3.05 Å [octahedron, angles 86 to 94°]", "Te1": "6 La at 3.23 Å [TeLa₆ octahedron, angles 79 to 101°]", "Te2": "6 La (2 at 3.33 and 4 at 3.35 Å) [TeLa₆ octahedron, angles 80 to 100°]"}, "lowest_mixture_of_other_formulas": [{"formula": "La6IrTe5", "space_group": "C2/m", "share_of_atoms": 0.6, "formation_energy_eV_per_atom": -1.688, "structure_is_by_analogy": true}, {"formula": "La2IrAu", "space_group": "C2/m", "share_of_atoms": 0.25, "formation_energy_eV_per_atom": -0.858, "structure_is_from": "our own calculations"}, {"formula": "LaIr", "space_group": "P6_3/mmc", "share_of_atoms": 0.15, "formation_energy_eV_per_atom": -0.748, "structure_is_from": "Alexandria"}], "energy_above_that_mixture_meV_per_atom": 43}, "notes_on_the_results": {"notes": ["Through its 3 Te, each La shares edges with 3 La, and corners with 9 La (La–Te–La 79 to 180°). That count leaves out Ir and Au.", "The formation energy is relative to double hcp La, fcc Ir, fcc Au and trigonal Te.", "No lower state came from starting with parallel or opposed spins. The first, coarse run had moments, which died in the relaxation."], "on_the_method": {"known_error": "On compounds with a large volume per atom in our tests, it missed measured formation enthalpies by 0.06 eV per atom and volumes by 1.7% on average. Its competing phases and elements may have used any of our builds. Put on one zero, their energies agreed within 0.13 meV per atom in nine of ten, but about one magnetic run in fifty ended in another state."}}, "run_times": {"relaxation_and_ground_state": ["The learned potential PET-MAD, first guess at the structure, which DFT may not use (16 atoms): 10 s on 4 vCPUs (Intel Xeon).", "Our DFT code, r²SCAN+rVV10 single point, 2 runs (16 atoms): 23 s (4×4×4 k-mesh, light settings) and 2.1 min (25 k-points, spin-polarised) on 4 vCPUs.", "Our DFT code, r²SCAN+rVV10 single point, 9 runs: from 9 s (16 atoms, 4×4×4 k-mesh, spin-polarised, light settings) to 1.7 min (32 atoms, 32 k-points, spin-polarised, light settings) on 16 vCPUs (AMD EPYC), summing to 6.2 min.", "Our DFT code, r²SCAN+rVV10 relaxation, 2 runs (16 atoms, 108 k-points, spin-polarised, 5 steps): 85 to 90 s each on 16 vCPUs (AMD EPYC).", "Our DFT code, r²SCAN+rVV10 single point with band energies (16 atoms, 100 k-points, bands at 65 k-points): 42 s on 16 vCPUs (Intel Xeon).", "Our DFT code, r²SCAN+rVV10 single point with density of states (16 atoms, 50 k-points, 400-point k-mesh for the density of states): 18 s on 16 vCPUs (AMD EPYC).", "Our DFT code, r²SCAN+rVV10+SOC single point with density of states (16 atoms, 50 k-points, 400-point k-mesh for the density of states): 61 s on 16 vCPUs (AMD EPYC).", "Together these used 3.1 vCPU-hours."]}}